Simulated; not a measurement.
{"series": "Scattering at the faces of Mo (bcc), with about 8 H atoms on each nm², laid at random and annealed", "what_changes": "the face", "about": "These values are gathered from the members' own records, and the series may have further members that aren't given here. A pair of members is compared in the methods that have both. The methods disagree on it if two put it in opposite orders, each by more than any stated margin, and it's otherwise too close to tell if one is within that margin. Signs are counted likewise. A percentage is null where the mean size is within the margin. Agreement between methods doesn't show that they're right.", "quantities": [{"quantity": "drift_lost", "methods_and_checks": ["Plane-wave PAW DFT in the DFT code gave the probabilities with which the face reflects each Bloch state at the Fermi level of a half-infinite crystal into each other one. Boltzmann's equation then gave what that costs a current along the face, with the crystal's own band velocities and one mean free path for all states. Nothing is fitted. Structures were relaxed in r²SCAN (with rVV10 under a sheet), in cells about 1 nm wide, but for steps and ordered layers. A learned potential first relaxed any defects and roughness, and annealed or melted any cover that was laid at random, which may have ordered. All methods share those structures. Faces and their endings were chosen by their geometry, and not by their energies. drift_lost is 0 for a face that keeps every electron's velocity along it, and 1 for a diffuse one, and it passes 1 where electrons are turned back. One minus it is the specularity that gives a thick film the same resistivity under Fuchs' boundary condition on this crystal's own Fermi surface. That isn't the one that the free-electron formula would fit, nor the share that keeps its wavevector. The added resistivity times the thickness is for one such face on a film that is much thicker than the mean free path, and doesn't depend on that path. Both are means over the current's directions in the face, unless one is named. A point defect's cross-section is the rise in drift_lost over the flat bare face's, times the area for each defect. The atoms are frozen. Left out are roughness on scales beyond the cell, any conduction by surface states or by a covering layer itself, collisions while an electron lingers at the face, and a thin film's own quantised bands. This method missed its lab check. The main method differed from 14 measured rises in resistivity of thin single-crystal films, of 6 elemental metals, by a factor of 1.8 on average (all too low), with a guessed roughness or cover and the other face diffuse. In the one magnet it was over fourfold too low. It differed from 12 measured effects of covering or roughening a face by a factor of 2.0 on average, and on differences between one metal's covers did hardly better than predicting none. Nearly all of those measurements are from one laboratory. No compound has a firm check. Earlier calculations of scattering at faces missed too. For adsorbates in eight small cells, a cutoff of 570 eV, a thicker slab and a denser self-consistent mesh each moved drift_lost by at most 1.5%, four times the summed k-points by at most 3% (but one bare face's by 7%), and a deeper and finer relaxation by at most 6%. Cells 1.5 times as wide moved it by at most 3% for four rough faces and by +13% for an oxidised one, and raised four lone adsorbates' cross-sections by 0 to 23%. A smearing of 0.2 eV can itself change a face's reflections. Quantum wave packets, in tight-binding models fitted to DFT, were run on wide unrelaxed films 4 to 10 nm thick, with a lifetime of 15 fs. Their rise over the bulk's resistivity was the following multiple of this model's for the same finite film: 1.07 to 1.4 for rough Cu(111) and Cu(100), 1.4 to 1.6 for rough Rh(111), 1.6 to 2.4 for rough Mo(100), 0.8 to 0.9 for flat Cu(111), 1.2 to 1.3 for flat Rh(111), and 1.6 to 1.9 for flat Mo(100). On flat Cu(100) they gave a rise of 2 to 4%, where this model gives under 0.5%."], "members": [{"member": "Mo(110)", "r²SCAN": 0.344, "PBEsol": 0.343, "LAK": 0.344}, {"member": "Mo(100)", "note": "In this cell the flat bare face is reconstructed, with its outermost atoms 0.25 Å rms off the crystal's period. It may differ in another cell or when warm.", "r²SCAN": 0.879, "PBEsol": 0.856, "LAK": 0.894}, {"member": "Mo(211)", "r²SCAN": 0.618, "PBEsol": 0.641, "LAK": 0.604}], "agreement": {"margin": 0.02, "all methods": {"on_each_member's_sign": {"agree": 3, "disagree": 0}, "on_each_pair's_order": {"agree": 3, "disagree": 0}}, "PBEsol against r²SCAN": {"on_each_member's_sign": {"agree": 3, "disagree": 0}, "on_each_pair's_order": {"agree": 3, "disagree": 0}, "mean_difference": -0.000333, "mean_absolute_difference_as_percent_of_the_mean_size": 2.6, "mean_absolute_difference_in_changes_between_members_as_percent_of_their_mean_size": 8.6}, "LAK against r²SCAN": {"on_each_member's_sign": {"agree": 3, "disagree": 0}, "on_each_pair's_order": {"agree": 3, "disagree": 0}, "mean_difference": 0.000333, "mean_absolute_difference_as_percent_of_the_mean_size": 1.6, "mean_absolute_difference_in_changes_between_members_as_percent_of_their_mean_size": 5.4}}}, {"quantity": "one face's added resistivity times the film's thickness, in µΩ cm nm", "methods_and_checks": ["Plane-wave PAW DFT in the DFT code gave the probabilities with which the face reflects each Bloch state at the Fermi level of a half-infinite crystal into each other one. Boltzmann's equation then gave what that costs a current along the face, with the crystal's own band velocities and one mean free path for all states. Nothing is fitted. Structures were relaxed in r²SCAN (with rVV10 under a sheet), in cells about 1 nm wide, but for steps and ordered layers. A learned potential first relaxed any defects and roughness, and annealed or melted any cover that was laid at random, which may have ordered. All methods share those structures. Faces and their endings were chosen by their geometry, and not by their energies. drift_lost is 0 for a face that keeps every electron's velocity along it, and 1 for a diffuse one, and it passes 1 where electrons are turned back. One minus it is the specularity that gives a thick film the same resistivity under Fuchs' boundary condition on this crystal's own Fermi surface. That isn't the one that the free-electron formula would fit, nor the share that keeps its wavevector. The added resistivity times the thickness is for one such face on a film that is much thicker than the mean free path, and doesn't depend on that path. Both are means over the current's directions in the face, unless one is named. A point defect's cross-section is the rise in drift_lost over the flat bare face's, times the area for each defect. The atoms are frozen. Left out are roughness on scales beyond the cell, any conduction by surface states or by a covering layer itself, collisions while an electron lingers at the face, and a thin film's own quantised bands. This method missed its lab check. The main method differed from 14 measured rises in resistivity of thin single-crystal films, of 6 elemental metals, by a factor of 1.8 on average (all too low), with a guessed roughness or cover and the other face diffuse. In the one magnet it was over fourfold too low. It differed from 12 measured effects of covering or roughening a face by a factor of 2.0 on average, and on differences between one metal's covers did hardly better than predicting none. Nearly all of those measurements are from one laboratory. No compound has a firm check. Earlier calculations of scattering at faces missed too. For adsorbates in eight small cells, a cutoff of 570 eV, a thicker slab and a denser self-consistent mesh each moved drift_lost by at most 1.5%, four times the summed k-points by at most 3% (but one bare face's by 7%), and a deeper and finer relaxation by at most 6%. Cells 1.5 times as wide moved it by at most 3% for four rough faces and by +13% for an oxidised one, and raised four lone adsorbates' cross-sections by 0 to 23%. A smearing of 0.2 eV can itself change a face's reflections. Quantum wave packets, in tight-binding models fitted to DFT, were run on wide unrelaxed films 4 to 10 nm thick, with a lifetime of 15 fs. Their rise over the bulk's resistivity was the following multiple of this model's for the same finite film: 1.07 to 1.4 for rough Cu(111) and Cu(100), 1.4 to 1.6 for rough Rh(111), 1.6 to 2.4 for rough Mo(100), 0.8 to 0.9 for flat Cu(111), 1.2 to 1.3 for flat Rh(111), and 1.6 to 1.9 for flat Mo(100). On flat Cu(100) they gave a rise of 2 to 4%, where this model gives under 0.5%."], "members": [{"member": "Mo(110)", "r²SCAN": 3.63, "PBEsol": 3.51, "LAK": 3.75}, {"member": "Mo(100)", "note": "In this cell the flat bare face is reconstructed, with its outermost atoms 0.25 Å rms off the crystal's period. It may differ in another cell or when warm.", "r²SCAN": 11.24, "PBEsol": 10.48, "LAK": 12.03}, {"member": "Mo(211)", "r²SCAN": 7.09, "PBEsol": 7.15, "LAK": 7.16}], "agreement": {"margin": 0.3, "all methods": {"on_each_member's_sign": {"agree": 3, "disagree": 0}, "on_each_pair's_order": {"agree": 3, "disagree": 0}}, "PBEsol against r²SCAN": {"on_each_member's_sign": {"agree": 3, "disagree": 0}, "on_each_pair's_order": {"agree": 3, "disagree": 0}, "mean_difference": -0.273, "mean_absolute_difference_as_percent_of_the_mean_size": 4.3, "mean_absolute_difference_in_changes_between_members_as_percent_of_their_mean_size": 10.8}, "LAK against r²SCAN": {"on_each_member's_sign": {"agree": 3, "disagree": 0}, "on_each_pair's_order": {"agree": 3, "disagree": 0}, "mean_difference": 0.327, "mean_absolute_difference_as_percent_of_the_mean_size": 4.5, "mean_absolute_difference_in_changes_between_members_as_percent_of_their_mean_size": 9.5}}}]}